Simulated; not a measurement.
{"series": "XPS lines: Impurities in place of the oxide's cation at interface 1, in a stack of monoclinic HfO₂(010) between TiN(001) electrodes, by the element", "what_changes": "the element. The atom with the hole differs too, as each member says", "about": "These values are gathered from the members' own records, and the series may have further members that aren't given here. A pair of members is compared in the methods that have both. The methods disagree on it if two put it in opposite orders, each by more than any stated margin, and it's otherwise too close to tell if one is within that margin. Signs are counted likewise. A percentage is null where the mean size is within the margin. Agreement between methods doesn't show that they're right.", "quantities": [{"quantity": "the change that the defect makes in an atom's O 1s binding energy, in eV", "methods_and_checks": ["XPS binding energies by ΔSCF in VASP 6.6.1, with plane waves to 420 eV and PAW potentials, in the meta-GGA r²SCAN, the meta-GGA LAK and the GGA PBEsol, each self-consistent. A binding energy is the total energy with one core electron taken from one atom, less the ground state's, with the atoms held. The valence electrons relax about the hole. The hole is spherical and has no spin, and the other core electrons are frozen, so there are no multiplets, spin–orbit splittings, satellites or widths. The structures were relaxed beforehand in our DFT code's r²SCAN. The runs have the one k-point (¼, ¼, 0), 0.2 eV of Gaussian smearing and no spin. The electron goes to the Fermi level, so the cell stays neutral. The hole's periodic images are removed by this study's own model of a Gaussian charge between grounded plates, with the oxide's calculated optical permittivity. The metal's electrons screen the hole, partly on its own atom, whose gain is counted in the bands within about 1 eV of the Fermi level. Holes are made only in the metal and within about 5.5 Å of it, since in so small a cell a further one and its images can pull the oxide's conduction band down to the Fermi level. The defect has the lowest form that a search found near its site, from starts that were built by rule or proposed by learned potentials. It's named as it was built, and its bonds show what it became. Only a few of the added and near atoms have a hole. Most near ones were picked for a bond to an added atom or for the largest change of their potential in our DFT code, so they aren't typical. The Fermi level sets its charge. Its own images are removed by that model too, with the static permittivity and a charge that is fitted to the far atoms' levels. Each binding energy is calculated as a difference from the same line in a gas, and put on an absolute scale by the measured O 1s at 539.9 eV in H₂O (as given in Huang, J. Chem. Theory Comput., 20, 7990, 2024). A shift uses no measured value. Against measurements, this study's HSE06 values (r²SCAN's at metals) were off on average by 0.32 eV (28.4%) in 55 shifts of atoms at interfaces or defects (with the right sign in 50 of the 51 of 0.3 eV or more), 0.33 eV (12.1%) in 16 shifts between layers (with the right sign in 16 of the 16 of 0.3 eV or more) and 0.42 eV (42% of a typical shift of 1 eV) in 38 lines counted from another element's or from a metal's Fermi level. Our marks are 25% with nine right signs in ten for each of the first two groups, and 0.5 eV for the third. By those, the first misses. Without GeO₂'s values, whose miss led us to change Ge's PAW file, the first group was 0.29 eV (26.6%) off, and the first misses. 49 more measured values have no calculated one. A measured peak's assignment to a bonding is itself often inferred, and some were measured on another shell, as Ga's and Ge's 3d. Of the shifts in the first two groups, O's 12 were 0.50 eV (32.1%) off. As a test of the frozen core, HSE06's shifts between gas molecules were set against all-electron ΔSCF in PySCF: O 1s was, on average over 15 shifts, 0.02 eV (1%) off. Each value is one atom's, in one small model, and atoms of one bonding differ by a few tenths of an eV in a glass. The core is frozen but for the hole."], "members": [{"member": "Al in place of Hf (built at Hf136), 3.3 Å into the monoclinic HfO₂(010) from the electrode's outer plane at interface 1: O128, bonded to the added Al, with bonds to one Al, one Hf and one Ti", "r²SCAN": -0.26, "LAK": -0.25, "PBEsol": -0.26}, {"member": "Al in place of Hf (built at Hf136), 3.3 Å into the monoclinic HfO₂(010) from the electrode's outer plane at interface 1: O146, 3.0 Å from the defect's centre, with bonds to two Hf and one Ti", "r²SCAN": -0.74, "LAK": -0.74, "PBEsol": -0.71}, {"member": "La in place of Hf (built at Hf136), 2.8 Å into the monoclinic HfO₂(010) from the electrode's outer plane at interface 1: O128, bonded to the added La, with bonds to one Hf, one La and one Ti", "r²SCAN": -0.7, "LAK": -0.71, "PBEsol": -0.65}, {"member": "La in place of Hf (built at Hf136), 2.8 Å into the monoclinic HfO₂(010) from the electrode's outer plane at interface 1: O141, bonded to the added La, with bonds to three Hf and one La", "r²SCAN": -0.38, "LAK": -0.4, "PBEsol": -0.34}, {"member": "Mg in place of Hf (built at Hf136), 3.2 Å into the monoclinic HfO₂(010) from the electrode's outer plane at interface 1: O128, bonded to the added Mg, with bonds to one Hf, one Mg and one Ti", "r²SCAN": -0.78, "LAK": -0.77, "PBEsol": -0.75}, {"member": "Mg in place of Hf (built at Hf136), 3.2 Å into the monoclinic HfO₂(010) from the electrode's outer plane at interface 1: O141, bonded to the added Mg, with bonds to three Hf and one Mg", "r²SCAN": -0.29, "LAK": -0.28, "PBEsol": -0.26}, {"member": "Si in place of Hf (built at Hf136), 3.1 Å into the monoclinic HfO₂(010) from the electrode's outer plane at interface 1: O140, bonded to the added Si, with bonds to one Hf and one Si", "note": "With the defect, 12 bonds beyond the defect's own atoms have formed or broken, so the changes include a rearrangement of the stack.", "r²SCAN": 1.36, "LAK": 1.41, "PBEsol": 1.26}, {"member": "Si in place of Hf (built at Hf136), 3.1 Å into the monoclinic HfO₂(010) from the electrode's outer plane at interface 1: O146, bonded to the added Si, with bonds to two Hf, one Si and one Ti", "note": "With the defect, 12 bonds beyond the defect's own atoms have formed or broken, so the changes include a rearrangement of the stack.", "r²SCAN": 1.24, "LAK": 1.3, "PBEsol": 1.15}, {"member": "Ti in place of Hf (built at Hf136), 3.3 Å into the monoclinic HfO₂(010) from the electrode's outer plane at interface 1: O140, bonded to the added Ti, with bonds to one Hf and one Ti", "note": "With the defect, 6 bonds beyond the defect's own atoms have formed or broken, so the changes include a rearrangement of the stack.", "r²SCAN": 0.17, "LAK": 0.12, "PBEsol": 0.21}, {"member": "Y in place of Hf (built at Hf136), 2.8 Å into the monoclinic HfO₂(010) from the electrode's outer plane at interface 1: O128, bonded to the added Y, with bonds to one Hf, one Ti and one Y", "r²SCAN": -0.57, "LAK": -0.58, "PBEsol": -0.54}], "agreement": {"margin": 0.1, "all methods": {"on_each_member's_sign": {"agree": 10, "disagree": 0}, "on_each_pair's_order": {"agree": 39, "disagree": 0, "too_close_to_tell": 6}}, "LAK against r²SCAN": {"on_each_member's_sign": {"agree": 10, "disagree": 0}, "on_each_pair's_order": {"agree": 40, "disagree": 0, "too_close_to_tell": 5}, "mean_difference": 0.005, "mean_absolute_difference_as_percent_of_the_mean_size": 3.5, "mean_absolute_difference_in_changes_between_members_as_percent_of_their_mean_size": 4.3}, "PBEsol against r²SCAN": {"on_each_member's_sign": {"agree": 10, "disagree": 0}, "on_each_pair's_order": {"agree": 39, "disagree": 0, "too_close_to_tell": 6}, "mean_difference": 0.006, "mean_absolute_difference_as_percent_of_the_mean_size": 6.8, "mean_absolute_difference_in_changes_between_members_as_percent_of_their_mean_size": 6.4}}}, {"quantity": "the change that the defect makes in an atom's N 1s binding energy, in eV", "methods_and_checks": ["XPS binding energies by ΔSCF in VASP 6.6.1, with plane waves to 420 eV and PAW potentials, in the meta-GGA r²SCAN, the meta-GGA LAK and the GGA PBEsol, each self-consistent. A binding energy is the total energy with one core electron taken from one atom, less the ground state's, with the atoms held. The valence electrons relax about the hole. The hole is spherical and has no spin, and the other core electrons are frozen, so there are no multiplets, spin–orbit splittings, satellites or widths. The structures were relaxed beforehand in our DFT code's r²SCAN. The runs have the one k-point (¼, ¼, 0), 0.2 eV of Gaussian smearing and no spin. The electron goes to the Fermi level, so the cell stays neutral. The hole's periodic images are removed by this study's own model of a Gaussian charge between grounded plates, with the oxide's calculated optical permittivity. The metal's electrons screen the hole, partly on its own atom, whose gain is counted in the bands within about 1 eV of the Fermi level. Holes are made only in the metal and within about 5.5 Å of it, since in so small a cell a further one and its images can pull the oxide's conduction band down to the Fermi level. The defect has the lowest form that a search found near its site, from starts that were built by rule or proposed by learned potentials. It's named as it was built, and its bonds show what it became. Only a few of the added and near atoms have a hole. Most near ones were picked for a bond to an added atom or for the largest change of their potential in our DFT code, so they aren't typical. The Fermi level sets its charge. Its own images are removed by that model too, with the static permittivity and a charge that is fitted to the far atoms' levels. Each binding energy is calculated as a difference from the same line in a gas, and put on an absolute scale by the measured N 1s at 405.56 eV in NH₃ (as given in Huang, J. Chem. Theory Comput., 20, 7990, 2024). A shift uses no measured value. Against measurements, this study's HSE06 values (r²SCAN's at metals) were off on average by 0.32 eV (28.4%) in 55 shifts of atoms at interfaces or defects (with the right sign in 50 of the 51 of 0.3 eV or more), 0.33 eV (12.1%) in 16 shifts between layers (with the right sign in 16 of the 16 of 0.3 eV or more) and 0.42 eV (42% of a typical shift of 1 eV) in 38 lines counted from another element's or from a metal's Fermi level. Our marks are 25% with nine right signs in ten for each of the first two groups, and 0.5 eV for the third. By those, the first misses. Without GeO₂'s values, whose miss led us to change Ge's PAW file, the first group was 0.29 eV (26.6%) off, and the first misses. 49 more measured values have no calculated one. A measured peak's assignment to a bonding is itself often inferred, and some were measured on another shell, as Ga's and Ge's 3d. As a test of the frozen core, HSE06's shifts between gas molecules were set against all-electron ΔSCF in PySCF: N 1s was, on average over 5 shifts, 0.07 eV (2%) off. Each value is one atom's, in one small model, and atoms of one bonding differ by a few tenths of an eV in a glass. The core is frozen but for the hole."], "members": [{"member": "La in place of Hf (built at Hf136), 2.8 Å into the monoclinic HfO₂(010) from the electrode's outer plane at interface 1: N102, bonded to the added La, with bonds to five Ti and one La", "r²SCAN": -0.02, "LAK": -0.03, "PBEsol": -0.01}, {"member": "Y in place of Hf (built at Hf136), 2.8 Å into the monoclinic HfO₂(010) from the electrode's outer plane at interface 1: N102, bonded to the added Y, with bonds to five Ti and one Y", "r²SCAN": -0.01, "LAK": -0.01, "PBEsol": -0.01}], "agreement": {"margin": 0.1, "all methods": {"on_each_member's_sign": {"agree": 0, "disagree": 0, "too_close_to_tell": 2}, "on_each_pair's_order": {"agree": 0, "disagree": 0, "too_close_to_tell": 1}}, "LAK against r²SCAN": {"on_each_member's_sign": {"agree": 0, "disagree": 0, "too_close_to_tell": 2}, "on_each_pair's_order": {"agree": 0, "disagree": 0, "too_close_to_tell": 1}, "mean_difference": -0.005, "mean_absolute_difference_as_percent_of_the_mean_size": null, "mean_absolute_difference_in_changes_between_members_as_percent_of_their_mean_size": null}, "PBEsol against r²SCAN": {"on_each_member's_sign": {"agree": 0, "disagree": 0, "too_close_to_tell": 2}, "on_each_pair's_order": {"agree": 0, "disagree": 0, "too_close_to_tell": 1}, "mean_difference": 0.005, "mean_absolute_difference_as_percent_of_the_mean_size": null, "mean_absolute_difference_in_changes_between_members_as_percent_of_their_mean_size": null}}}]}